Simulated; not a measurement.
{"formula": "Ca3AlSn2", "space_group": "Pnma", "property": "Mössbauer parameters", "of": {"nucleus": "119Sn"}, "method": {"name": "r²SCAN", "program": "dft", "known_error": "In our tests its isomer shifts missed 27 measured ones by 0.12 mm/s on average, and its splittings were typically a quarter off, and too large for tin(II)."}, "notes": ["The parameters are for atoms at rest. Velocities are for the γ ray of 23.87 keV. The splitting has the sign of eQVzz, for the excited level's tabulated quadrupole moment Q of −132 mb (Stone, IAEA, INDC(NDS)-0833, 2021). A site's number counts its element's sites in the structure's order.", "The hyperfine field rests on the calculated magnetic order, leaves out its orbital and dipolar parts, and isn't given as a value. At Sb in Pd₂MnSb it was 15% too large (Phys. Rev. C 13, OSTI 7362589).", "The isomer shift is against CaSnO₃ or SnO₂, from the density at the nucleus by a straight line that is fitted to the measured shifts of 27 sites. How well it ranks similar crystals hasn't been tested.", "Spin–orbit coupling is left out, which can move the gradients at and beside Sn. In our tests it moved some heavy elements' by next to nothing, and Bi's in Bi₂Se₃ by over half.", "The gradients are those of the magnetic state, whose order, uneven filling of the orbitals or slight distortion can give a site a gradient or an asymmetry that the structure's symmetry forbids."], "caution": "The crystal's structure or ground state is in some doubt; see the notes after the results.", "structure": {"cell": {"a": 12.437, "b": 4.55, "c": 12.608}, "sites": [["Ca", "4c", 0.0622, 0.25, 0.1153], ["Ca", "4c", 0.205, 0.25, 0.7993], ["Ca", "4c", 0.3718, 0.25, 0.0565], ["Al", "4c", 0.1361, 0.25, 0.3583], ["Sn", "4c", 0.3071, 0.25, 0.4914], ["Sn", "4c", 0.4777, 0.25, 0.8154]], "relaxed_in": "r²SCAN", "starting_structure": "a calculated one from the Alexandria database"}, "values": {"sites": {"Sn1": {"isomer_shift_mm_per_s": 1.89, "quadrupole_splitting_mm_per_s": 1.13, "Vzz_1e21_V_per_m2": -13.1, "asymmetry": 0.51, "Vzz_axis": "along b", "contact_hyperfine_field_T": null}, "Sn2": {"isomer_shift_mm_per_s": 1.84, "quadrupole_splitting_mm_per_s": -0.68, "Vzz_1e21_V_per_m2": 7.72, "asymmetry": 0.61, "Vzz_axis": "along b", "contact_hyperfine_field_T": null}}, "mean_isomer_shift_mm_per_s": 1.87}, "ground_state": {"method": "r²SCAN", "program": "dft", "energy_above_hull_meV_per_atom": 49, "magnetic_order": "ferromagnetic", "kind_of_order_is_decided_in_this_method": false}, "notes_on_the_results": {"notes": ["At Sn1 the calculation gives a contact hyperfine field of +1.4 T, counted as positive along the crystal's net spin moment.", "At Sn2 the calculation gives a contact hyperfine field of +1.8 T, counted as positive along the crystal's net spin moment.", "By Löwdin's projections, Sn1's valence shell holds 1.41 s and 3.47 p electrons, of which the p orbital along the axis of Vzz holds 1.26 electrons, and the two across it 1.10 each on average; Sn2's valence shell holds 1.34 s and 3.33 p electrons, of which the p orbital along the axis of Vzz holds 0.96 electrons, and the two across it 1.18 each on average. These counts move charge from anions to cations, so they compare only between sites with like neighbours, and to about 0.03 electron. In our tests such counts followed large changes of a gradient, but not always those of about 10%. In a few test crystals an s electron was worth about +3.6 mm/s of shift, and a p electron −0.4.", "The remaining notes are on the crystal's structure and ground state.", "The magnetic order is undecided, since a rougher run with opposed spins, which are slight within the atomic spheres, ended near or below parallel spins and wasn't followed up. DFT often gives a metal weak moments that the real one lacks, so this one's may not be real."]}, "run_times": {"this_property": ["r²SCAN single point with electric field gradients, 2 runs (24 atoms, spin-polarised): 70 s (126 k-points) and 4.7 min (264 k-points) on 16 vCPUs.", "r²SCAN single point (24 atoms, 126 k-points, spin-polarised): 62 s on 16 vCPUs (AMD EPYC).", "Together these used 1.8 vCPU-hours."]}}